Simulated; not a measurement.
{"formula": "Au12Zn6Ge", "space_group": "R-3", "property": "electric field gradients and quadrupole couplings", "method": {"name": "r²SCAN", "program": "dft", "known_error": "These runs use's own PAW data, which differ from the ground state's."}, "notes": ["The gradients are for atoms at rest. Vzz is the tensor's principal value of largest size. A coupling is the size of eQVzz/h, for the isotope's tabulated quadrupole moment Q (Stone, IAEA, INDC(NDS)-0833, 2021). A site's number counts its element's sites in the structure's order.", "Spin–orbit coupling is left out, which can move the gradients at and beside Au. In our tests it moved some heavy elements' by next to nothing, and Bi's in Bi₂Se₃ by over half."], "caution": "Some of these results are doubtful; see the notes after them.", "structure": {"cell": {"a": 12.422, "c": 7.049}, "sites": [["Au", "18f", 0.0049, 0.1401, 0.3399], ["Au", "18f", 0.0609, 0.506, 0.6737], ["Zn", "18f", 0.0267, 0.7486, 0.3272], ["Ge", "3a", 0, 0, 0]], "relaxed_in": "r²SCAN", "starting_structure": "a calculated one from the Alexandria database"}, "values": {"sites": {"Au1": {"Vzz_1e21_V_per_m2": 10.2, "asymmetry": 0.89, "Vzz_axis": "at 59° to its shortest bond (to Zn)", "isotope": "197Au", "quadrupole_coupling_size_MHz": 134, "highest_NQR_line_MHz": 75.5}, "Au2": {"Vzz_1e21_V_per_m2": -9.06, "asymmetry": 0.91, "Vzz_axis": "towards a neighbouring Au", "isotope": "197Au", "quadrupole_coupling_size_MHz": 120, "highest_NQR_line_MHz": 67.7}, "Zn": {"Vzz_1e21_V_per_m2": -1.71, "asymmetry": 0.87, "isotope": "67Zn", "quadrupole_coupling_size_MHz": 5.06, "highest_NQR_line_MHz": 1.37}, "Ge": {"Vzz_1e21_V_per_m2": -2.94, "asymmetry": 0.0, "isotope": "73Ge", "quadrupole_coupling_size_MHz": 13.9, "highest_NQR_line_MHz": 2.32}}}, "ground_state": {"method": "r²SCAN", "program": "dft", "energy_above_hull_meV_per_atom": 61, "magnetic_order": "none"}, "notes_on_the_results": {"notes": ["By Löwdin's projections in the DFT code, Au1's d orbitals hold 9.76 electrons, and dxy + dx²−y² − (dxz + dyz)/2 − dz² is 0.00, with z along the axis of Vzz; Au2's d orbitals hold 9.76 electrons, and dxy + dx²−y² − (dxz + dyz)/2 − dz² is +0.01, with z along the axis of Vzz. These counts move charge from anions to cations, so they compare only between sites with like neighbours, and to about 0.03 electron. A positive imbalance makes Vzz more positive, but uneven p orbitals, which aren't counted, often outweigh it.", "The gradient at Au1 and Au2 is less sure than the known error says. Those of linear gold(I) were 11 to 38% too small, and those of square-planar gold(III) up to 1.9 mm/s off, most of all where the measured one is near zero.", "At Zn and Ge, a coarser mesh of k-points may change the gradient by up to a quarter, or by 0.04 × 10²¹ V/m² where it is small.", "Where the asymmetry is near 1, Vzz's sign and axis say little."]}, "run_times": {"this_property": ["r²SCAN single point with electric field gradients (19 atoms, 625 k-points): 39 s on 16 vCPUs (Intel Xeon).", "r²SCAN single point with electric field gradients on a coarser k-mesh as a check (19 atoms, 7×7×7 k-mesh): 2.9 min on 4 vCPUs (Intel Xeon).", "r²SCAN single point (19 atoms, 7×7×7 k-mesh): 50 s on 16 vCPUs (Intel Xeon).", "Together these used 35 vCPU-minutes."]}}